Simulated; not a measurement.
{"formula": "V3Mo4", "space_group": "R-3", "property": "electric field gradients and quadrupole couplings", "method": {"name": "r²SCAN", "program": "dft", "known_error": "In our tests on 74 crystals, 83 quadrupole couplings of various elements lay typically 10% from the measured ones, and within 25% four times in five, though small ones can be far off."}, "caution": "Some of these results are doubtful; see the notes after them.", "values": {"sites": null}, "structure": {"cell": {"a": 11.494, "c": 5.32}, "sites": [["V", "18f", 0.0481, 0.2392, 0.1653], ["Mo", "3a", 0, 0, 0], ["Mo", "3b", 0, 0, 0.5], ["Mo", "18f", 0.0478, 0.2393, 0.6677]], "relaxed_in": "r²SCAN", "starting_structure": "a calculated one from the Alexandria database"}, "ground_state": {"method": "r²SCAN", "program": "dft", "energy_above_hull_meV_per_atom": 6, "magnetic_order": "none"}, "notes_on_the_results": {"notes": ["The gradients are for atoms at rest. Vzz is the tensor's principal value of largest size, in 10²¹ V/m², and η its asymmetry. C_Q is the size of eQVzz/h, for ⁵¹V, which has spin 7/2 and Q = −52 mb (Stone, IAEA, INDC(NDS)-0833, 2021). A site's number counts its element's sites in the structure's order. None is given as a value, since a gradient at V didn't settle.", "The gradient at V didn't settle, since its Vzz of about −0.15 changes by 0.05 on a coarser mesh of k-points.", "Vzz at other sites: Mo1 +0.21, Mo2 +0.29, Mo3 +0.17. Vzz at Mo is unsure, since it changes much with the k-points.", "At another element's site that isn't called unsure, a coarser mesh of k-points may change the gradient by up to a quarter, or by 0.04 × 10²¹ V/m² where it is small."]}, "run_times": {"this_property": ["r²SCAN single point with electric field gradients, 2 runs (14 atoms): 11 s (490 k-points) and 21 s (1,080 k-points) on 16 vCPUs (AMD EPYC)."]}}